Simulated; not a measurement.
{"formula": "ZrCoBi", "space_group": "F-43m", "property": "phonon-limited carrier mobility", "of": {"carriers": "holes"}, "method": {"name": "Iterated Boltzmann equation with all phonons and electron–phonon matrix elements in PBEsol at the structure given, dipoles and quadrupoles included, on bands that our own script fitted to HSE06's, with spin–orbit coupling in the bands but not in the permittivities", "program": "ABINIT 10.8.3, and our DFT code for HSE06's bands", "known_error": "It leaves out defects, dopants and two-phonon scattering, and in our tests on ten mobilities it gave 0.7 to 3.2 times the measured value, and typically 1.7 times."}, "notes": ["Spin–orbit coupling, which the permittivities lack, can bring the bands' edges up to about 1 eV closer with so heavy an element, so the electronic permittivity may be too low."], "caution": "The crystal's structure or ground state is in some doubt; see the notes after the results.", "structure": {"cell": {"a": 6.184}, "sites": [["Zr", "4a", 0, 0, 0], ["Co", "4c", 0.25, 0.25, 0.25], ["Bi", "4b", 0.5, 0.5, 0.5]], "relaxed_in": "r²SCAN", "starting_structure": "a calculated one from the Materials Project"}, "values": {"drift_mobility_300K_cm2_per_V_s": 130, "weighted_mobility_300K_cm2_per_V_s": 180, "diffusion_coefficient_300K_cm2_per_s": 3.4, "momentum_relaxation_time_300K_fs": 63, "acoustic_branches_share_of_resistance_to_nearest_5_percent": 20, "conductivity_mass_300K_in_electron_masses": 0.83, "density_of_states_mass_of_all_valleys_300K_in_electron_masses": 1.2, "effective_density_of_states_300K_1e19_per_cm3": 3.4, "modelled_seebeck_coefficient_at_1e18_per_cm3_300K_microvolt_per_K": 480, "modelled_highest_power_factor_300K_microwatt_per_cm_K2": 24, "electronic_permittivity": 18.9, "static_permittivity": 28.7, "highest_phonon_energy_meV": 32}, "ground_state": {"method": "r²SCAN", "program": "our DFT code", "energy_above_hull_meV_per_atom": 0, "magnetic_order": "none"}, "notes_on_the_results": {"notes": ["The holes lie in one valley at Γ. The band's next maximum is 0.22 eV further from the gap, in four valleys at L. The band nearest the gap holds 87% of the holes, and the next bands hold the rest.", "The permittivities are PBEsol's, with its gap widened by 0.28 eV, as much as HSE06 widens it between PBEsol's edges. 1/ε∞ − 1/ε₀, together with the polar phonons' energy, sets how strongly those of long wavelength scatter. At shorter wavelengths the scattering keeps more of PBEsol's own screening.", "The Seebeck coefficient and the power factor are from a model with these carriers alone, in which the conductivity is a power of the energy, fitted to the Boltzmann equation's solution. The power factor is the highest within the doping that the model covers, at about 5 × 10¹⁹ per cm³. The model leaves out scattering by dopants, screening by their carriers, and phonon drag. In our tests on 19 samples of seven crystals, within the doping that it covers, it gave 0.3 to 1.4 times the measured Seebeck coefficients, and typically 0.8 times. It gave 1.2 to 6 times four measured power factors. With a third as many wavevectors the power factor is 12% higher.", "With PBEsol's own bands (conductivity mass 1.4 mₑ) and electronic permittivity (20.5), the mobility would be about 0.51 times as high. On PBEsol's own bands the main kind of valley holds only 2% of the holes, so the result rests on HSE06's offsets between the valleys. With a third as many wavevectors for the carriers, the mobility is 3% higher.", "The remaining notes are on the crystal's structure and ground state.", "Spin–orbit coupling narrows the gap in r²SCAN little, if at all. In our tests on such compounds of Pb, Bi or Po, that gap was typically 20 to 30% narrower than HSE06's, which may itself be too wide."]}, "run_times": {"this_property": ["ABINIT, PBEsol search for band valleys with its ground state (3 atoms, bands with spin–orbit coupling): 6.0 min on 32 vCPUs (AMD EPYC).", "ABINIT, PBEsol DFPT electron–phonon coupling with its ground state and iterative Boltzmann mobilities (3 atoms, 4×4×4 q-mesh, k-meshes up to 48×48×48 near the band edge, bands with spin–orbit coupling): 43 min on 60 vCPUs (AMD EPYC)."]}}